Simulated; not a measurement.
{"formula": "C9H8F7NSi", "space_group": "P-1", "property": "Bader charges", "method": {"name": "r²SCAN+rVV10, with Bader's analysis of the density", "program": "our DFT code", "known_error": "In our tests on over 100 crystals, our DFT code's and VASP's mean charges of an element differed by 0.01 e in the median, and by about 0.3 e at most, in perchlorates, where our DFT code's match a calculation with all the electrons."}, "notes": ["Sites are numbered by element in the order of the structure's list, and are given only where an element's atoms differ by 0.05 e or more.", "A Bader charge is not an oxidation state: in a salt it's usually smaller, and in an alloy it also counts how the atoms share the space.", "Our own script averages the atoms' charges, and gives any maximum of the density on a bond between two like atoms of a non-metal or metalloid to those atoms.", "The remaining notes are on the crystal's structure and ground state.", "In a crystal of molecules, the gap in r²SCAN+rVV10 was typically 35 to 45% narrower than by G₀W₀ in our tests."], "caution": "The crystal's structure or ground state is in some doubt; see the notes after the results.", "structure": {"cell": {"a": 5.382, "b": 10.88, "c": 9.993, "alpha": 69.49, "beta": 81.95, "gamma": 74.74}, "sites": [["N", "2i", 0.215, 0.4449, 0.3305], ["H", "2i", -0.1553, 0.6742, 0.4579], ["H", "2i", 0.119, 0.4544, 0.7835], ["H", "2i", -0.022, 0.7156, 0.5852], ["H", "2i", 0.0961, 0.4333, 0.1392], ["H", "2i", 0.1282, 0.5665, 0.5409], ["H", "2i", 0.4441, 0.2708, 0.2851], ["H", "2i", 0.5598, 0.3171, 0.4144], ["H", "2i", 0.587, 0.4115, 0.2312], ["Si", "2i", 0.2057, 0.6561, 0.0822], ["C", "2i", -0.0567, 0.6319, 0.558], ["C", "2i", -0.0009, 0.0014, 0.7115], ["C", "2i", 0.0864, 0.5061, 0.1949], ["C", "2i", 0.1015, 0.1082, 0.8624], ["C", "2i", 0.1271, 0.7929, 0.1636], ["C", "2i", 0.2312, 0.9018, 0.3172], ["C", "2i", 0.1671, 0.0063, 0.802], ["C", "2i", 0.2885, 0.8008, 0.256], ["C", "2i", 0.4641, 0.3566, 0.314], ["F", "2i", 0.0787, 0.7167, 0.9315], ["F", "2i", 0.0569, 0.9053, 0.6523], ["F", "2i", 0.2695, 0.1083, 0.9493], ["F", "2i", 0.3938, 0.9078, 0.4026], ["F", "2i", 0.3873, 0.9132, 0.8318], ["F", "2i", 0.5105, 0.7079, 0.2892], ["F", "2i", 0.4907, 0.3759, 0.9518]], "relaxed_in": "r²SCAN+rVV10", "starting_structure": "a measured one from the Crystallography Open Database"}, "values": {"mean_charges_e": {"N": -1.07, "H": 0.03, "Si": 3.16, "C": 0.31, "F": -0.73}, "charges_of_unlike_sites_e": {"H1": 0.02, "H2": 0.06, "H3": 0.0, "H4": 0.05, "H5": 0.04, "H6": 0.01, "H7": 0.02, "H8": 0.02, "C1": 0.33, "C2": 0.67, "C3": -0.46, "C4": 0.58, "C5": -0.56, "C6": 0.65, "C7": 0.65, "C8": 0.58, "C9": 0.34, "F1": -0.87, "F2": -0.66, "F3": -0.67, "F4": -0.67, "F5": -0.67, "F6": -0.68, "F7": -0.87}, "mean_basin_volumes_Å3": {"N": 11.8, "H": 6.5, "Si": 3.6, "C": 9.0, "F": 15.4}}, "ground_state": {"method": "r²SCAN+rVV10", "program": "our DFT code", "energy_above_hull_meV_per_atom": 443, "magnetic_order": "none"}, "notes_on_the_results": {"notes": ["The basins leave out 3% of the cell, where the density is under 0.001 electrons per bohr³.", "The remaining notes are on the crystal's structure and ground state.", "The crystal's relaxation moved far from the starting structure.", "Its volume ends 11% smaller and its cell's a ends 9% shorter than in the measured structure from which it began. The calculation leaves out thermal and zero-point expansion."]}, "run_times": {"this_property": ["Our DFT code, r²SCAN+rVV10 single point with Bader charges (52 atoms, 84 k-points): 27 s on 16 vCPUs (AMD EPYC)."]}}